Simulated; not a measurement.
{"formula": "Ba2FeTaO6", "space_group": "Fm-3m", "property": "infrared spectrum", "method": {"name": "r²SCAN+U (U = 2.5 eV on Fe), from the harmonic vibrations at Γ and the Born charges, with those charges from Berry phases, and with the electronic permittivity in HSE06", "program": "dft", "known_error": "In our tests of r²SCAN on 200 measured infrared and Raman lines of 41 crystals, half of the frequencies were within 1.6% and nine in ten within 7%, soft ones worst, but no intensity was compared with a measurement; none of those tests was on a magnet."}, "notes": ["In our tests HSE06's electronic permittivity was 5% below the measured one in MnO, and 7 to 25% below PBEsol+U's in four oxides.", "By symmetry, the optical modes are A1g + Eg + 2T2g, seen in Raman spectra alone; 4T1u, seen in infrared spectra alone; and T1g + T2u, seen in neither.", "Only a few kinds of bond are examined in naming a mode's motion, so it may also stretch others.", "The magnetic order has less symmetry than the atoms, and the modes are averaged over its domains, so any splitting that it causes is left out.", "The lines are at their harmonic, transverse frequencies. Stability away from Γ wasn't calculated. Intensities are areas, averaged over directions and for a mole of the formula as it's written. A relative one has the largest as 100, and is null where symmetry forbids the line. Only the main shares of the kinetic energy are given.", "The values leave out spin–orbit coupling.", "The remaining notes are on the crystal's structure and ground state.", "In our tests on oxides, the gap in r²SCAN with a U missed measured ones by 0.5 eV on average, and was about as often too wide as too narrow.", "r²SCAN+U can choose the wrong magnetic order, or give one to a crystal that really has none."], "values": {"infrared_active_lines": 4, "strongest_line_cm-1": 184, "its_intensity_km_per_mol": 10343, "total_intensity_km_per_mol": 13755, "highest_polar_longitudinal_frequency_cm-1": 685, "lines": [{"frequency_cm-1": 126, "symmetry": "T2g", "relative_intensity": null, "raman_active": true, "kinetic_energy": "Ba 100%"}, {"frequency_cm-1": 141, "symmetry": "T1u", "relative_intensity": 4, "raman_active": false, "kinetic_energy": "Ba 55%, Ta 28%"}, {"frequency_cm-1": 153, "symmetry": "T1g", "relative_intensity": null, "raman_active": false, "kinetic_energy": "O 100%"}, {"frequency_cm-1": 184, "symmetry": "T1u", "relative_intensity": 100, "raman_active": false, "kinetic_energy": "O 60%, Fe 35%", "motion": "stretches Fe–O"}, {"frequency_cm-1": 272, "symmetry": "T2u", "relative_intensity": null, "raman_active": false, "kinetic_energy": "O 100%"}, {"frequency_cm-1": 281, "symmetry": "T1u", "relative_intensity": 5, "raman_active": false, "kinetic_energy": "Fe 47%, Ta 37%, O 15%"}, {"frequency_cm-1": 415, "symmetry": "T2g", "relative_intensity": null, "raman_active": true, "kinetic_energy": "O 100%"}, {"frequency_cm-1": 491, "symmetry": "Eg", "relative_intensity": null, "raman_active": true, "kinetic_energy": "O 100%", "motion": "stretches Ta–O and Fe–O"}, {"frequency_cm-1": 517, "symmetry": "T1u", "relative_intensity": 24, "raman_active": false, "kinetic_energy": "O 98%", "motion": "stretches Ta–O and Fe–O"}, {"frequency_cm-1": 792, "symmetry": "A1g", "relative_intensity": null, "raman_active": true, "kinetic_energy": "O 100%", "motion": "stretches Ta–O and Fe–O"}]}, "structure": {"cell": {"a": 8.119}, "sites": [["Ba", "8c", 0.25, 0.25, 0.25], ["Fe", "4a", 0, 0, 0], ["Ta", "4b", 0.5, 0.5, 0.5], ["O", "24e", 0.2538, 0, 0]], "relaxed_in": "r²SCAN+U (U = 2.5 eV on Fe)", "starting_structure": "a calculated one from the Materials Project"}, "ground_state": {"method": "r²SCAN+U", "program": "dft", "energy_above_hull_meV_per_atom": 0, "magnetic_order": "antiferromagnetic"}, "notes_on_the_results": {"notes": ["The Born charges, as means over directions and each element's atoms, are 2.76 for Ba, 4.79 for Fe, 7.34 for Ta and −2.94 for O. A line's dipole needn't follow from the mean Born charges, since their principal values run from −4.79 to −2.02 for O. A flat surface's strongest phonon polariton, at which the permittivity is −1, lies at 645 cm⁻¹, and most of its motion is that of lines of higher frequency than the one at 184 cm⁻¹."]}, "run_times": {"this_property": ["r²SCAN+U finite-difference Γ-point phonons with their ground state (20 atoms, 64 k-points, spin-polarised): 2.3 min on 16 vCPUs (AMD EPYC).", "r²SCAN+U single point with Berry-phase polarisation, 9 runs (20 atoms, 5×5×5 k-mesh, spin-polarised): 9 to 35 s each on 16 vCPUs (AMD EPYC), summing to 3.8 min.", "HSE06 single point (20 atoms, 25 k-points, spin-polarised): 24 s on 16 vCPUs (AMD EPYC).", "HSE06 DFPT permittivity and Born charges with their ground state (20 atoms, 25 k-points, further k-points of its own for the field's response, spin-polarised): 3.4 min on 32 vCPUs (AMD EPYC).", "Together these used 3.5 vCPU-hours."]}}